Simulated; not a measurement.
{"formula": "Pr3Sn", "space_group": "Pm-3m", "property": "optical response and colour of a metal", "method": {"name": "r²SCAN", "program": "our DFT code", "known_error": "In our tests on 21 metals, its reflectance near 633 nm missed the measured one by 4 percentage points in the median, but by 19 to 28 in copper, TiN and AuAl₂, and in an earlier test by 38 in VN."}, "notes": ["The spectrum is that of independent particles, without local fields or spin–orbit coupling. The free electrons' damping isn't calculated, but taken as 0.1 eV. The transitions between bands are smeared by 0.1 eV, and their lifetimes, which would smooth peaks and dips, are left out.", "A reflectance is a flat surface's at normal incidence, and the colour is that of its mirror reflection in daylight. They and ε are means over polarisations. The film is free-standing and has that mean ε, and the sunlight is AM1.5G. The sphere is far smaller than the wavelength, and a value for a range is a mean over photon energy.", "The 4f electrons of Pr are held in the core, so every transition from or to them is missing.", "The lowest plasmon is taken as the first energy at which ε₁ rises through zero with an ε₂ under 2, or under 5 if that zero is sharp. The strongest peak of energy loss can lie far higher. Over 8 eV ε₁ often grazes zero, so the plasmon can be many eV wide, and another zero could have counted. Its energy hasn't been tested against measurement.", "The remaining notes are on the crystal's structure and ground state.", "Pr is calculated as trivalent, with its 4f electrons held in the core, so their moment and levels are left out. Its PAW file is pslibrary's, regenerated with an added f projector that was set by agreement with VASP.", "The ground state's values with spin–orbit coupling are our DFT code's without it, plus the changes that VASP finds in r²SCAN, since our DFT code can't add it with our PAW files that hold 4f electrons in the core."], "caution": "The crystal's structure or ground state is in some doubt; see the notes after the results.", "values": {"unscreened_plasma_energy_of_free_electrons_eV": 4.2, "lowest_plasmon_eV": 12.6, "interband_onset_eV": null, "reflectance_percent": {"450 nm": 52, "550 nm": 59, "633 nm": 64, "650 nm": 64}, "permittivity_at_633_nm": {"ε1": -9.2, "ε2": 18}, "interband_ε2": {"0.5 eV": 45, "0.75 eV": 39, "1 eV": 39, "1.25 eV": 45, "1.5 eV": 36, "2 eV": 17, "3 eV": 9.5, "5 eV": 9.2}, "plasmonic_quality_−ε1/ε2_at_633_nm": 0.51, "colour_CIELAB": {"L*": 81, "a*": 4, "b*": 7, "C*": 8}, "sunlight_absorbed_by_an_opaque_piece_percent": 37, "daylight_through_a_10_nm_film_percent": 30, "absorption_of_a_small_sphere_in_water_um2_per_um3": {"400 to 700 nm": 21, "700 to 1350 nm": 3.8}, "mean_interband_ε2_from_800_to_2500_nm": 41}, "structure": {"cell": {"a": 4.991}, "sites": [["Pr", "3c", 0, 0.5, 0.5], ["Sn", "1a", 0, 0, 0]], "relaxed_in": "r²SCAN", "starting_structure": "a measured one from the Crystallography Open Database"}, "ground_state": {"method": "r²SCAN", "program": "our DFT code", "energy_above_hull_meV_per_atom": 26, "magnetic_order_without_4f_moments": "none", "kind_of_order_is_decided_in_this_method": false}, "notes_on_the_results": {"notes": ["The mean ε₁ first rises through zero at 0.93 eV, but with an ε₂ of 40 that is too damped to count as a plasmon. The lowest zero that is sharp, or has little loss, is the plasmon at 12.60 eV.", "Up to 8 eV, the mean ε₂ of the transitions between bands has local peaks of 15 at 3.9 eV and 11 at 5.2 eV. It is already over 1 at 0.3 eV, the lowest energy that is looked at, so no onset is given. A clear window, in which it stays under 1 just above the plasmon, is looked for only where the plasmon lies under 5 eV.", "Between 0.5 and 5 eV, a small sphere of it in water absorbs with its most prominent peak at 3.20 eV, where its cross-section for each volume is 40 μm² per μm³ and ε is −1.4 + 8.0i. By 5 eV that cross-section has risen further, to 56. The sphere's plasmon needs ε₁ near −3.5 and a small ε₂.", "The remaining notes are on the crystal's structure and ground state.", "Learned potentials relaxed some other structures of this formula and put them higher, and DFT didn't calculate them, so one may still be lower.", "A rougher run with a net moment of 1 μB held in the primitive cell lay 6.5 meV per atom lower, so a state with moments probably lies lower."]}, "run_times": {"this_property": ["Our DFT code, r²SCAN single point with independent-particle optics (4 atoms, 500 k-points, 50 empty bands): 2.5 min on 4 vCPUs (Intel Xeon)."]}}